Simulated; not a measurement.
{"formula": "SrCaZnBi2", "space_group": "Cmc2_1", "property": "Bader charges", "method": {"name": "r²SCAN+rVV10, with Bader's analysis of the density", "program": "our DFT code", "known_error": "In our tests on over 100 crystals, our DFT code's and VASP's mean charges of an element differed by 0.01 e in the median, and by about 0.3 e at most, in perchlorates, where our DFT code's match a calculation with all the electrons."}, "notes": ["A Bader charge is not an oxidation state: in a salt it's usually smaller, and in an alloy it also counts how the atoms share the space.", "Our own script averages the atoms' charges, and gives any maximum of the density on a bond between two like atoms of a non-metal or metalloid to those atoms.", "The values leave out spin–orbit coupling.", "The remaining notes are on the crystal's structure and ground state.", "Without spin–orbit coupling, the gap in r²SCAN+rVV10 of a compound of Pb, Bi or Po can be far wider than the real one, as it is in PbTe and Bi₂Te₃.", "With spin–orbit coupling a gap in r²SCAN+rVV10 is usually too narrow, so it needn't be nearer the real one than the gap without."], "values": {"mean_charges_e": {"Sr": 1.41, "Ca": 1.36, "Zn": 0.09, "Bi": -1.43}, "mean_basin_volumes_Å3": {"Sr": 22.4, "Ca": 14.8, "Zn": 20.1, "Bi": 48.3}}, "structure": {"cell": {"a": 4.693, "b": 17.901, "c": 7.327}, "sites": [["Sr", "4a", 0, 0.2024, 0], ["Ca", "4a", 0, 0.0142, 0.2841], ["Zn", "4a", 0, 0.4105, 0.124], ["Bi", "4a", 0, 0.1637, 0.5214], ["Bi", "4a", 0, 0.4341, 0.5093]], "relaxed_in": "r²SCAN+rVV10", "starting_structure": "a calculated one, made by putting other elements into a structure from the Materials Project or the Crystallography Open Database and relaxing it with the learned potential PET-OMat"}, "ground_state": {"method": "r²SCAN+rVV10", "program": "our DFT code", "energy_above_hull_meV_per_atom": 0, "magnetic_order": "none"}, "run_times": {"this_property": ["Our DFT code, r²SCAN+rVV10 single point with Bader charges (10 atoms, 160 k-points): 45 s on 4 vCPUs (AMD EPYC)."]}}